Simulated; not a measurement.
{"formula": "Sc2Mg2IrIn6", "space_group": "P4/mmm", "property": "relaxed structure and formation energy", "method": {"name": "r²SCAN", "program": "dft", "known_error": "On alloys and other crystals with few anions or none in our tests, it missed measured formation enthalpies by 0.05 eV per atom and volumes by 1.5% on average. Its competing phases and elements may have used any of our builds. Put on one zero, their energies agreed within 0.13 meV per atom in nine of ten, but about one magnetic run in fifty ended in another state."}, "notes": ["A learned potential took the relaxation's first steps, and DFT finished it. No distortion of lower symmetry was looked for, except any that an order of spins or orbitals brings, so the crystal may be unstable against one.", "The values with spin–orbit coupling rest on a further run, with no atom moved. All the others leave it out.", "The hull is built from a list of measured and predicted phases of these elements, in the same method. Most of those were relaxed by a learned potential and then loosely by DFT, which in a few left the potential's cell as it was.", "In our tests the cohesive energies of 22 transition metals missed by 0.4 eV per atom on average, and a compound carries its elements' errors in proportion.", "The states at the Fermi level are averaged over about 0.1 eV.", "A label such as In1 counts that element's sites, in the structure's order.", "The formation energy is relative to hcp Sc (ferromagnetic in r²SCAN, unlike the real metal; the moments lower that metal by about 40 meV per Sc atom), hcp Mg, fcc Ir and tetragonal In.", "Our list of phases has no other structure of this formula, so none was compared."], "structure": {"cell": {"a": 4.551, "c": 11.537}, "sites": [["Sc", "2g", 0, 0, 0.3088], ["Mg", "2h", 0.5, 0.5, 0.3179], ["Ir", "1a", 0, 0, 0], ["In", "2e", 0, 0.5, 0.5], ["In", "4i", 0, 0.5, 0.1319]], "relaxed_in": "r²SCAN", "before_relaxation": {"source": "a calculated one, made by putting other elements into a structure from the Materials Project or the Crystallography Open Database and relaxing it with the learned potential PET-OMat", "space_group": "P4/mmm", "cell": {"a": 4.615, "c": 11.454}, "sites": [["Sc", "2g", 0, 0, 0.3086], ["Mg", "2h", 0.5, 0.5, 0.3181], ["Ir", "1a", 0, 0, 0], ["In", "2e", 0, 0.5, 0.5], ["In", "4i", 0, 0.5, 0.1325]]}}, "values": {"formation_energy_eV_per_atom": -0.409, "energy_above_hull_meV_per_atom": 18, "cohesive_energy_eV_per_atom": 3.41, "band_gap_eV": 0.0, "states_at_fermi_level_per_eV_per_atom": 0.33, "unenhanced_sommerfeld_coefficient_mJ_per_K2_per_mol_of_atoms": 0.78, "density_g_per_cm3": 7.08, "volume_Å3_per_atom": 21.73, "magnetic_order": "none", "formation_energy_with_spin_orbit_eV_per_atom": -0.409, "band_gap_with_spin_orbit_eV": 0.0, "states_at_fermi_level_with_spin_orbit_per_eV_per_atom": 0.33, "dimensions_of_bonding": 3, "is_polar": false, "nearest_neighbours_Å": {"Ir–In": 2.74, "Sc–In": 3.06, "Mg–In": 3.1}, "neighbours": {"Sc": "8 In (4 at 3.06 and 4 at 3.17 Å) and 4 Mg at 3.22 Å", "Mg": "8 In (4 at 3.10 and 4 at 3.13 Å) and 4 Sc at 3.22 Å [cuboctahedron]", "Ir": "8 In at 2.74 Å [cube]", "In1": "4 Mg at 3.10 Å, 4 Sc at 3.17 Å and 4 In at 3.22 Å [cuboctahedron]", "In2": "2 Ir at 2.74 Å (112° apart), 5 In (1 at 3.04 and 4 at 3.22 Å), 2 Sc at 3.06 Å and 2 Mg at 3.13 Å"}, "shortest_distances_of_other_pairs_Å": {"Sc–Ir": 3.56}, "lowest_mixture_of_other_formulas": [{"formula": "Sc2MgIn5", "space_group": "Pbam", "share_of_atoms": 0.562, "formation_energy_eV_per_atom": -0.428, "structure_is_by_analogy": true}, {"formula": "Mg2IrIn", "space_group": "P6_3/mmc", "share_of_atoms": 0.223, "formation_energy_eV_per_atom": -0.379, "structure_is_from": "OQMD"}, {"formula": "ScIrIn5", "space_group": "P4/mmm", "share_of_atoms": 0.159, "formation_energy_eV_per_atom": -0.392, "structure_is_from": "Alexandria"}, {"formula": "Sc3Ir2In4", "space_group": "P-6", "share_of_atoms": 0.056, "formation_energy_eV_per_atom": -0.7, "structure_is_from": "our own calculations"}], "energy_above_that_mixture_meV_per_atom": 18}, "notes_on_the_results": {"notes": ["No lower state came from starting with parallel or opposed spins."]}, "run_times": {"relaxation_and_ground_state": ["The learned potential PET-MAD, first guess at the structure, which DFT may not use (11 atoms): 14 s on 4 vCPUs (AMD EPYC).", "r²SCAN single point, 6 runs (11 atoms): from 10 s (128 k-points, light settings) to 23 s (128 k-points, spin-polarised, light settings) on 4 vCPUs (AMD EPYC), summing to 95 s.", "r²SCAN single point, 4 runs (22 atoms, 64 k-points, spin-polarised, light settings): 10 to 13 s each on 16 vCPUs (AMD EPYC), summing to 48 s.", "r²SCAN relaxation (11 atoms, 192 k-points, 5 steps): 10 s on 16 vCPUs (AMD EPYC).", "r²SCAN single point with band energies (11 atoms, 196 k-points, bands at 93 k-points): 9 s on 16 vCPUs (AMD EPYC).", "r²SCAN single point with density of states (11 atoms, 147 k-points, 1,176-point k-mesh for the density of states): 7 s on 16 vCPUs (AMD EPYC).", "r²SCAN+SOC single point with density of states (11 atoms, 147 k-points, 1,176-point k-mesh for the density of states): 36 s on 16 vCPUs (AMD EPYC).", "Together these used 37 vCPU-minutes."]}}